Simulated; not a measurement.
{"formula": "ZnIn2S4", "space_group": "P-3m1", "property": "surface energy and band edges", "of": {"face": "(0 0 0 1)", "termination": "S, with In at 1.13 Å beneath it as cut"}, "method": {"name": "r²SCAN+rVV10 on a slab, with HSE06 for the band edges that are marked so", "program": "dft", "known_error": "In our tests on ten faces, ionisation energies were on average 0.4 eV off in HSE06 and 0.8 in r²SCAN, and up to 1.1 and 1.7 too low (MgO), and seven faces' affinities 0.3 and 0.4 eV off on average, and up to 0.9 and 1.2; the surface energy is untested."}, "notes": ["Layers, chains or molecules can stay where the learned potential left them, with forces under the limit, so the outer atoms' moves are unsure.", "The cut breaks no bond between nearest neighbours.", "The slab is bare and stoichiometric. A learned potential (PET-OMat) chose its cut and starting positions, from which r²SCAN+rVV10 relaxed it, with its middle held. A reconstruction may have been missed.", "The remaining notes are on the crystal's structure and ground state.", "A real form can lie above another if it is made at high pressure or temperature. DFT can also misrank two forms, as r²SCAN puts rutile above anatase, and hcp Co above bcc."], "caution": "The crystal's structure or ground state is in some doubt; see the notes after the results.", "structure": {"cell": {"a": 3.883, "c": 24.776}, "sites": [["Zn", "2d", "1/3", "2/3", 0.0421], ["In", "2c", 0, 0, 0.2316], ["In", "2d", "1/3", "2/3", 0.6068], ["S", "2d", "1/3", "2/3", 0.1835], ["S", "2d", "1/3", "2/3", 0.4388], ["S", "2d", "1/3", "2/3", 0.703], ["S", "2d", "1/3", "2/3", 0.9384]], "relaxed_in": "r²SCAN+rVV10", "starting_structure": "a measured one from the Crystallography Open Database", "slab": {"atoms": 28, "thickness_A": 49.6, "surface_cell": {"a": 3.88, "b": 3.88, "gamma": 120.0}}}, "values": {"surface_energy_J_per_m2": 0.13, "cleavage_energy_meV_per_A2": 16.6, "ionisation_energy_eV": 4.94, "electron_affinity_eV": 4.42, "ionisation_energy_hse06_eV": 5.23, "electron_affinity_hse06_eV": 4.22, "gap_at_face_eV": 0.51, "tensile_surface_stress_averaged_over_directions_N_per_m": 0.2, "outer_atoms_move_out_from_slab_middle_A": {"S": 0.01}}, "ground_state": {"method": "r²SCAN+rVV10", "program": "dft", "energy_above_hull_meV_per_atom": 83, "magnetic_order": "none"}, "notes_on_the_results": {"notes": ["The remaining notes are on the crystal's structure and ground state.", "The crystal's relaxation moved far from the starting structure.", "The crystal lies 83 meV per atom above another structure of this formula, one from the Materials Project in space group Fd-3m.", "At its size, the gap in r²SCAN+rVV10 is typically 20 to 40% too narrow, by our tests, and can be under half the real one."]}, "run_times": {"this_property": ["The learned potential PET-OMat, first guess at the structure, which DFT may not use (14 atoms): 8 s on 4 vCPUs (AMD EPYC).", "The learned potential PET-OMat, screening and relaxations of candidate slabs (at most 128 atoms, 15 faces): 8.7 min on 16 vCPUs (AMD EPYC).", "r²SCAN+rVV10 relaxation in a fixed cell, 2 runs (36 k-points, cell with vacuum): 6 s (14 atoms, 5 steps) and 18 s (28 atoms, 2 steps) on 16 vCPUs (Intel Xeon).", "r²SCAN+rVV10 single point, 3 runs (14 atoms): from 12 s (25 k-points, cell with vacuum) to 13 s (128 k-points) on 4 vCPUs (Intel Xeon), summing to 38 s.", "r²SCAN+rVV10 single point (28 atoms, 64 k-points, cell with vacuum): 15 s on 16 vCPUs (Intel Xeon).", "r²SCAN+rVV10 single point with band energies (28 atoms, 64 k-points, bands at 16 k-points, cell with vacuum): 20 s on 16 vCPUs (Intel Xeon).", "r²SCAN+rVV10 single point with band energies, 2 runs (14 atoms, bands at 1 k-point): 10 s (98 k-points) and 12 s (144 k-points) on 4 vCPUs (Intel Xeon).", "HSE06 single point with band energies (14 atoms, 98 k-points, bands at 1 k-point): 59 s on 16 vCPUs (AMD EPYC).", "HSE06 single point (14 atoms, 25 k-points, cell with vacuum): 33 s on 16 vCPUs (Intel Xeon).", "Together these used 3.1 vCPU-hours."]}}